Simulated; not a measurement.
{"formula": "CaTa2O(P4O13)(P2O7)", "space_group": "C2/m", "property": "point defect", "of": {"defect": "O vacancy", "site": ["O", "4i", 0.2779, 0, 0.4601]}, "method": {"name": "r²SCAN supercell at one k-point, searched from several starting structures in PBEsol, corrected for its size, and set against HSE06's band edges", "program": "VASP 6.6.1, with our DFT code for the band edges and the permittivity, and pydefect 0.10.1 for the correction", "known_error": "Seven anion vacancies' levels were 0.6 eV from measured ones on average; formation energies were 0.5 eV off for Schottky and Frenkel pairs, nearly all in halides, and a like calculation of neutral oxygen vacancies was 0.8 eV off."}, "notes": ["In such a compound of Ta, HSE06's gap may be too wide as well as too narrow, and the levels' depths err with it. The edges' error also passes into the formation energies of charged states, and of those with a shallow or localised carrier.", "The remaining notes are on the crystal's structure and ground state.", "In a wide-gap oxide of Ti, V, Nb, Ta, Mo or W, the gap in r²SCAN is typically 0 to 15% below the measured edge of absorption, by our tests."], "caution": "Some of these results are doubtful; see the notes after them.", "values": {"host_band_gap_eV": 4.82, "stable_charges": [2, 1, 0], "further_charges_may_be_stable": true, "transition_levels": [{"charges": "+2/+1", "above_valence_band_eV": 3.59, "below_conduction_band_eV": 1.23}, {"charges": "+1/0", "above_valence_band_eV": null, "below_conduction_band_eV": null}], "formation_energy_with_fermi_level_at_valence_band_top_eV": {"+2": -4.74, "+1": -1.16, "0": null}, "formation_energy_with_fermi_level_in_mid_gap_eV": 0.08, "growth_for_these_energies": {"favours_the_defect": "most", "chemical_potentials_from_elements_at_0_K_eV": {"O": -3.06}, "in_equilibrium_with": ["elemental P", "solid TaO(PO₄) from the Materials Project", "solid CaP₂O₆"]}, "opposite_growth": {"chemical_potentials_from_elements_at_0_K_eV": {"O": -1.1}, "in_equilibrium_with": ["O₂ gas at 1000 K and 1 bar"], "adds_to_formation_energy_eV": 1.96}, "unpaired_electrons": {"+2": 0, "+1": 1}, "capture_of_a_carrier": {"charge_before": 1, "captures": "hole", "zero_phonon_line_eV": 3.59, "relaxation_energy_eV": 1.58, "mean_phonon_energy_meV": 88, "huang_rhys_factor": null, "classical_barrier_to_nonradiative_capture_eV": 0.64, "emission_peak_if_radiative_eV": 2.01, "emission_width_at_300_K_eV": 0.91}}, "structure": {"cell": {"a": 13.312, "b": 10.642, "c": 12.413, "beta": 96.08}, "sites": [["Ca", "4i", 0.2248, 0, 0.6334], ["Ta", "4g", 0, 0.2444, 0], ["Ta", "4i", 0.2867, 0, 0.3209], ["P", "4i", 0.1403, 0, 0.9088], ["P", "4i", 0.3434, 0, 0.043], ["P", "8j", 0.0597, 0.2644, 0.6027], ["P", "8j", 0.1108, 0.2399, 0.267], ["O", "4h", 0, 0.3321, 0.5], ["O", "4i", 0.1265, 0, 0.7896], ["O", "4i", 0.2595, 0, 0.9428], ["O", "4i", 0.2779, 0, 0.4601], ["O", "4i", 0.2974, 0, 0.1463], ["O", "8j", 0.0245, 0.1956, 0.3385], ["O", "8j", 0.0573, 0.2386, 0.1497], ["O", "8j", 0.0943, 0.3815, 0.9722], ["O", "8j", 0.0988, 0.1161, 0.9647], ["O", "8j", 0.1014, 0.3701, 0.6764], ["O", "8j", 0.1306, 0.1702, 0.5689], ["O", "8j", 0.1518, 0.364, 0.2991], ["O", "8j", 0.185, 0.1312, 0.2774]], "relaxed_in": "r²SCAN", "starting_structure": "a guess, made by putting other elements into another crystal's structure, and relaxing or resizing it with learned potentials"}, "ground_state": {"method": "r²SCAN", "program": "our DFT code", "energy_above_hull_meV_per_atom": 0, "magnetic_order": "none"}, "notes_on_the_results": {"notes": ["Charges from +2 to 0 were calculated, in a supercell of 120 atoms whose images lie 10.6 Å apart. There, at one mean-value k-point, away from Γ, VASP relaxed seven defect structures with PBEsol, and then, with r²SCAN, the best at each charge that the defect held. A relaxation stops, often at its first step in the second functional, once it is predicted to gain under 4 meV more in the first or 8 meV in the second, and that gain is counted. One that runs out of steps may have up to 50 meV left. The size correction (after Kumagai and Oba) uses a static permittivity of 6.7 to 7.9 by axis. Of three sites it is on the one that is lowest at a charge of +2, by 3.44 and 4.51 eV in PBEsol. Its other charges were started only there, and on another site its levels may differ. Of the 13 sites that O has, only three were calculated.", "Aligned by the mean electrostatic potential, HSE06's valence-band top lies 0.81 eV below r²SCAN's, and its conduction-band bottom 0.31 eV above r²SCAN's, whose gap is 3.70 eV with the supercell's settings. These values leave out spin–orbit coupling, which narrows the ground state's gap by 0.04 eV. Unless it is said below, a deep level stays put while those edges move, so its depth changes by that edge's shift.", "The level (+1/0) isn't given: a further electron may well be held like the one before it, but this method can't show how deeply. It isn't known whether the defect can turn negative.", "At a charge of +2, its nearest Ta (at first 1.74 Å away) moves about 0.45 Å outwards. At a charge of +1, with one unpaired electron and 87% of the atoms' spin on one Ta, its nearest Ta (at first 1.74 Å away) moves about 0.4 Å outwards.", "At a charge of +1 the defect can capture a hole from the valence-band top, which frees 3.59 eV. The atoms then move, by 4.4 amu^½ Å in mass-weighted distance, and give 1.58 eV to phonons, so the emission peaks at 2.01 eV. Of that relaxation, 0.39 eV is the correction for the cell's size, mostly for the ions' polarisation beyond it. The motion and its forces are only those within the cell. By the forces that set off that motion, the phonons' mean energy is 88 meV, and so the Huang–Rhys factor is 18. That makes the band 0.88 eV wide at half its height in the cold, and 0.91 eV at 300 K. The two states' parabolas cross 0.64 eV up, which is the classical barrier to capture without light. Any error in HSE06's gap passes into these energies. Stiff modes rule the phonons' mean energy, and far softer ones the atoms' motion, so that Huang–Rhys factor can't be trusted. The hole is taken from its band's edge, though by this method it first traps itself in this crystal, by 1.19 eV, which would lower the zero-phonon line by as much. In our tests in GaN, this method's emission peaks were 0.15 to 0.9 eV too low.", "These further numbers aren't settled. By r²SCAN's own states, at +2, +1 and 0, (+1/0) lies 0.33 eV inside the conduction band.", "These numbers aren't settled, and are only for information. With the Fermi level at the valence-band top, the formation energy came out at 3.41 eV or less at a charge of 0. A bound isn't a run's energy, but that of the next charge with a weakly bound carrier added.", "O₂ is taken as no richer than at 1000 K and 1 bar, and all else is at 0 K. With the Fermi level less than 2.37 eV above the valence-band top its energy is below zero, so it would form until it had pushed the Fermi level back."]}, "run_times": {"this_property": ["Our DFT code, r²SCAN single point (60 atoms, 16 k-points): 8 s on 16 vCPUs (AMD EPYC).", "Our DFT code, HSE06 single point with band energies (60 atoms, 9 k-points, bands at 1 k-point): 4.2 min on 32 vCPUs (Intel Xeon).", "Our DFT code, r²SCAN single point with band energies (60 atoms, 30 k-points, bands at 4 k-points): 17 s on 16 vCPUs (AMD EPYC).", "Our DFT code, r²SCAN DFPT Γ-point phonons, permittivity and Born charges with their ground state (60 atoms, 16 k-points, further k-points of its own for the field's response): 7.6 min on 16 vCPUs (Intel Xeon).", "pydefect, finite-size charge corrections, 10 runs: 3 to 4 s each on 4 vCPUs (AMD EPYC), summing to 31 s.", "Its runs, timed or not, include those on the perfect crystal, and any on an element, but not those behind its hull of competing phases."]}}